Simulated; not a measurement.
{"formula": "Ba3Cu3Sc4O12", "space_group": "I4/mcm", "property": "phonon spectrum", "method": {"name": "harmonic phonons by finite displacements in r²SCAN", "program": "The DFT code for the forces and phonopy 4.13 for the interpolation, with our own scripts for the force constants and sums", "known_error": "In our tests of r²SCAN on magnetic insulators, mostly with a U, the highest optical frequency at Γ, without any longitudinal shift, was typically 1% from the measured one and at worst 35% (17 crystals), and the entropy, which lacks the spins' part, up to 22% too low (4)."}, "notes": ["The force constants are from frozen waves at 4 distinct wavevectors, on a superlattice that is at least 16 Å across.", "The LO–TO splitting is from Born charges and ε∞ found by perturbation theory with PBEsol+U, on the crystal as relaxed in PBEsol+U, with a U of 7 eV on Cu, so the longitudinal modes and the highest frequency are less sure than the rest.", "The sums over the modes are given whether or not the crystal survives to each temperature, and leave out anharmonicity, thermal expansion and the spins' part.", "An instability between the calculated wavevectors could be missed, as could a weak one to a uniform strain.", "The Debye temperature is that of a Debye spectrum with the same mean frequency, and can lie far from the usual one, which rests on the sound waves.", "The dispersion's lines are in the reciprocal axes of the conventional cell, and run from Γ up to the wave that doubles the primitive cell. A point with * is interpolated, which is least sure for the lowest branches, and can make a real mode imaginary. At ζ = 0 the longitudinal modes have their shift for that direction. Only the lowest and the highest modes are listed, and … stands for the rest.", "Wavevectors q are in the reciprocal axes of the conventional cell. After ≡ comes the shortest equivalent one.", "The remaining notes are on the crystal's structure and ground state.", "r²SCAN can choose the wrong magnetic order, or give one to a crystal that really has none."], "caution": "The crystal's structure or ground state is in some doubt; see the notes after the results.", "values": {"has_imaginary_modes": false, "highest_frequency_cm-1": 713, "optical_frequencies_at_gamma_cm-1": [53, 66, 67, 67, 71, 71, 74, 77, 85, 85, 85, 85, 90, 91, 96, 96, 114, 117, 120, 120, 121, 121, 123, 132, 132, 139, 139, 139, 148, 154, 162, 163, 171, 172, 175, 175, 179, 182, 182, 206, 206, 213, 216, 217, 217, 219, 223, 223, 231, 234, 238, 238, 243, 246, 260, 262, 262, 266, 266, 270, 270, 274, 274, 275, 289, 291, 291, 292, 300, 304, 309, 309, 310, 312, 325, 325, 326, 330, 338, 338, 340, 343, 359, 381, 381, 400, 409, 430, 432, 432, 432, 432, 435, 438, 438, 447, 449, 449, 456, 461, 462, 475, 475, 484, 486, 486, 487, 499, 499, 505, 505, 506, 506, 507, 508, 508, 513, 515, 515, 520, 524, 525, 631, 631, 639, 665, 665, 671, 693], "frequencies_at_zone_boundary_cm-1": {"q = (1/2, 1/2, 0)": [48, 49, 56, 56, 64, 66, 69, 77, 78, 80, 82, 85, 87, 93, 94, 96, 96, 97, 100, 108, 108, 113, 118, 129, 131, 138, 138, 144, 144, 146, 156, 160, 160, 161, 162, 169, 169, 171, 175, 179, 180, 184, 187, 192, 194, 196, 198, 198, 220, 221, 222, 227, 230, 239, 244, 251, 253, 254, 257, 259, 260, 260, 261, 266, 268, 275, 282, 284, 292, 293, 299, 306, 306, 311, 311, 320, 323, 324, 340, 340, 341, 342, 352, 357, 364, 365, 385, 395, 408, 408, 409, 417, 423, 433, 438, 439, 440, 449, 452, 452, 452, 453, 455, 465, 469, 482, 487, 488, 491, 495, 499, 502, 504, 506, 507, 508, 513, 514, 514, 514, 517, 518, 521, 525, 559, 621, 635, 660, 672, 676, 691, 694], "q = (1/2, 0, 1/2)": [60, 60, 64, 64, 72, 72, 73, 73, 75, 75, 78, 78, 86, 86, 93, 93, 98, 98, 106, 106, 117, 117, 120, 120, 126, 126, 135, 135, 145, 145, 153, 153, 160, 160, 173, 173, 176, 176, 181, 181, 189, 189, 193, 193, 196, 196, 204, 204, 211, 211, 222, 222, 234, 234, 253, 253, 258, 258, 267, 267, 275, 275, 280, 280, 284, 284, 288, 288, 293, 293, 299, 299, 309, 309, 311, 311, 317, 317, 324, 324, 343, 343, 351, 351, 359, 359, 378, 378, 400, 400, 413, 413, 422, 422, 432, 432, 432, 432, 444, 444, 465, 465, 476, 476, 481, 481, 485, 485, 494, 494, 499, 499, 503, 503, 507, 507, 510, 510, 513, 513, 517, 517, 529, 529, 612, 612, 656, 656, 665, 665, 691, 691], "q = (0, 0, 1) ≡ (1, 0, 0)": [63, 63, 66, 66, 67, 67, 68, 72, 72, 79, 79, 81, 82, 91, 91, 100, 101, 106, 112, 115, 119, 119, 119, 122, 122, 130, 135, 135, 137, 137, 148, 150, 153, 158, 166, 166, 169, 180, 181, 181, 185, 185, 191, 191, 192, 210, 215, 215, 217, 217, 217, 219, 222, 235, 236, 248, 250, 250, 255, 259, 259, 260, 260, 269, 270, 270, 275, 282, 283, 283, 287, 294, 304, 320, 334, 337, 337, 337, 337, 349, 349, 353, 359, 366, 368, 373, 373, 377, 386, 403, 411, 425, 425, 428, 428, 438, 438, 444, 452, 454, 454, 463, 470, 474, 474, 477, 477, 488, 489, 492, 496, 496, 504, 504, 509, 510, 510, 510, 513, 515, 515, 520, 524, 526, 577, 604, 652, 652, 662, 662, 694, 713]}, "dispersion_cm-1": {"(ζ, 0, 0)": {"ζ = 0": [0, 0, 0, 53, 66, 67, 67, 71, 74, 77, 77, 85, 85, 85, 85, 90, 91, 96, 102, 114, "…", 639, 665, 665, 671, 685, 693], "ζ = 1/2*": [44, 47, 57, 65, 67, 70, 70, 71, 75, 76, 77, 82, 86, 86, 89, "…", 662, 664, 666, 693, 700], "ζ = 1": [63, 63, 66, 66, 67, 67, 68, 72, 72, 79, 79, 81, 82, 91, 91, 100, 101, 106, 112, 115, 119, "…", 604, 652, 652, 662, 662, 695, 713]}, "(ζ, ζ, 0)": {"ζ = 0": [0, 0, 0, 53, 66, 67, 67, 71, 74, 77, 77, 85, 85, 85, 85, 90, 91, 96, 102, 114, "…", 639, 665, 665, 671, 685, 693], "ζ = 1/4*": [29, 33, 54, 59, 65, 66, 68, 71, 73, 77, 77, 81, 86, 89, 90, "…", 662, 669, 674, 689, 692], "ζ = 1/2": [48, 49, 56, 56, 64, 66, 69, 77, 78, 80, 82, 85, 87, 93, 94, "…", 660, 672, 676, 691, 694]}, "(0, 0, ζ)": {"ζ = 0": [0, 0, 0, 53, 66, 67, 67, 71, 71, 77, 85, 85, 85, 85, 90, 91, 96, 96, 106, 114, 117, 120, 120, "…", 631, 631, 639, 665, 665, 671, 693], "ζ = 1/2*": [58, 58, 65, 65, 69, 71, 74, 74, 74, 76, 76, 77, 86, 86, 92, 94, 94, 99, 107, 107, 112, "…", 621, 649, 649, 663, 663, 684, 704], "ζ = 1": [63, 63, 66, 66, 67, 67, 68, 72, 72, 79, 79, 81, 82, 91, 91, 100, 101, 106, 112, 115, 119, "…", 604, 652, 652, 662, 662, 695, 713]}}, "density_of_states": {"bin_width_cm-1": 40, "percent_of_modes": [0, 8, 9, 8, 9, 7, 8, 9, 6, 3, 7, 6, 13, 2, 1, 1, 3, 1]}, "mean_frequency_cm-1": 304, "mean_frequency_by_element_cm-1": {"Ba": 92, "Cu": 213, "Sc": 293, "O": 383}, "debye_temperature_of_the_mean_frequency_K": 583, "widest_gap_cm-1": 14, "branch_groups": [{"branches": 124, "range_cm-1": [0, 530], "kinetic_energy_percent": {"O": 52, "Sc": 19, "Ba": 14, "Cu": 14}}, {"branches": 8, "range_cm-1": [544, 713], "kinetic_energy_percent": {"O": 92}}], "zero_point_energy_meV_per_atom": 56.5, "vibrational_free_energy_meV_per_atom": {"50 K": 56, "100 K": 54, "200 K": 43, "298 K": 23, "600 K": -75, "1000 K": -261}, "vibrational_entropy_J_per_K_mol_atoms": {"50 K": 1.9, "100 K": 6.3, "200 K": 15.3, "298 K": 22.8, "600 K": 38.4, "1000 K": 50.7}, "isochoric_heat_capacity_J_per_K_mol_atoms": {"50 K": 3.9, "100 K": 9.3, "200 K": 16.8, "298 K": 20.3, "600 K": 23.6, "1000 K": 24.4}, "isochoric_specific_heat_at_298_K_J_per_g_K": 0.459, "mean_on_site_force_constant_N_per_m": {"Ba": 90, "Cu": 220, "Sc": 257, "O": 162}, "rms_displacement_along_one_axis_at_298_K_Å": {"Ba": 0.094, "Cu": 0.074, "Sc": 0.064, "O": 0.09}, "rms_displacement_along_one_axis_at_0_K_Å": {"Ba": 0.039, "Cu": 0.04, "Sc": 0.039, "O": 0.06}, "rms_displacement_by_axis_at_298_K_Å": {"Ba": {"c": 0.096, "perpendicular to c": 0.093}, "Cu": {"c": 0.072, "perpendicular to c": 0.074}, "Sc": {"c": 0.065, "perpendicular to c": 0.064}, "O": {"c": 0.09, "perpendicular to c": 0.09}}}, "structure": {"cell": {"a": 11.912, "c": 8.38}, "sites": [["Ba", "4c", 0, 0, 0], ["Ba", "8h", 0.223, 0.723, 0], ["Cu", "4b", 0, 0.5, 0.25], ["Cu", "8h", 0.3957, 0.8957, 0], ["Sc", "16j", 0.2416, 0, 0.25], ["O", "16i", 0.1277, 0.1277, 0.25], ["O", "16k", 0.0018, 0.264, 0], ["O", "16l", 0.1155, 0.6155, 0.2695]], "relaxed_in": "r²SCAN", "starting_structure": "a calculated one from the Materials Project"}, "ground_state": {"method": "r²SCAN", "program": "dft", "energy_above_hull_meV_per_atom": 0, "magnetic_order": "ferromagnetic", "kind_of_order_is_decided_in_this_method": false}, "notes_on_the_results": {"notes": ["The optical frequencies at Γ are without the shift of the longitudinal modes, which takes none above the highest.", "The zone's boundary is listed only where a wave doubles the cell. The softest mode there has 54% of its kinetic energy on Ba, 21% on Cu, 14% on O and 11% on Sc, and moves the atoms mostly perpendicular to c. Ba moves furthest.", "The forces are those of its calculated ferromagnetic order at 0 K.", "The remaining notes are on the crystal's structure and ground state.", "The magnetic order is undecided, since the lowest states are too close to rank with confidence.", "The gap depends on the order: in r²SCAN and on the same k-points, another state, with opposed spins and no net moment, has a gap that is 0.18 eV wider.", "Without a U, the gap in r²SCAN of a compound with moments on an open d shell can be several times too narrow."]}, "run_times": {"this_property": ["r²SCAN single point, 88 runs (spin-polarised): from 47 s (44 atoms, 4×4×4 k-mesh) to 8.3 min (88 atoms, 32 k-points) on 16 vCPUs (AMD EPYC), summing to 6.6 h.", "PBEsol+U single point, 2 runs (44 atoms, 3×3×3 k-mesh, spin-polarised): 32 to 37 s each on 4 vCPUs (AMD EPYC).", "PBEsol+U single point (44 atoms, 96 k-points, spin-polarised): 45 s on 16 vCPUs (AMD EPYC).", "PBEsol+U search for the lowest filling of the orbitals (44 atoms, 2×2×2 k-mesh, spin-polarised, light settings): 39 s on 4 vCPUs (AMD EPYC).", "PBEsol+U relaxation (44 atoms, 3×3×3 k-mesh, spin-polarised, 5 steps): 26 s on 16 vCPUs (AMD EPYC).", "PBEsol+U single point with band energies, 2 runs (44 atoms, 96 k-points, spin-polarised): 33 s (bands at 6 k-points) and 72 s (bands at 25 k-points) on 16 vCPUs (AMD EPYC).", "PBEsol+U DFPT permittivity and Born charges with their ground state (44 atoms, 32 k-points, 192-point k-mesh for the field's response in a reduced basis, spin-polarised): 10 min on 32 vCPUs (AMD EPYC).", "phonopy, phonon spectrum and thermal properties from given force constants (44 atoms): 16 s on 4 vCPUs (AMD EPYC).", "phonopy, phonon density of states from given force constants (44 atoms): 7 s on 4 vCPUs (AMD EPYC).", "phonopy, phonon dispersion from given force constants (44 atoms): 3 s on 4 vCPUs (AMD EPYC).", "Together these used 112 vCPU-hours."]}}